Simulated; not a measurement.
{"formula": "PtS", "space_group": "P4_2/m", "property": "core-level binding energy in X-ray photoemission", "of": {"line": "S 2p3/2"}, "method": {"name": "HSE06 without the valence electrons' spin–orbit coupling, with a core electron taken out of one atom in a supercell of 32 atoms, and the valence electrons relaxed (ΔSCF)", "program": "dft", "known_error": "In our tests without moments, this calculation in HSE06 missed 25 measured lines of B to Ti by 0.45 eV on average, mostly on the low side."}, "notes": ["The hole leaves the supercell charged. The DFT code adds 0.16 eV for its periodic images, with the electrons' permittivity of 15.6 to 16.2 that it gives in r²SCAN.", "Counted from the valence band's top, an energy tells as much of that top as of the atom's charge, and a spectrum that is counted from the Fermi level would lie higher.", "The energies are the calculation's own, with no measured line to set their scale. In the supercell, the DFT code's search for a lower state of the electrons was off. Satellites, vibrations and surfaces are left out.", "The remaining notes are on the crystal's structure and ground state.", "A real form can lie above another if it is made at high pressure or temperature. DFT can also misrank two forms, as r²SCAN puts rutile above anatase, and hcp Co above bcc."], "caution": "The crystal's structure or ground state is in some doubt; see the notes after the results.", "values": {"binding_energy_from_the_valence_band_top_eV": 161.72, "counted_from": "the valence band's top"}, "structure": {"cell": {"a": 6.449, "c": 6.618}, "sites": [["Pt", "2c", 0, 0.5, 0], ["Pt", "2e", 0, 0, 0.25], ["Pt", "4j", 0.4709, 0.2557, 0], ["S", "8k", 0.1936, 0.3073, 0.227]], "relaxed_in": "r²SCAN", "starting_structure": "a calculated one from the Materials Project"}, "ground_state": {"method": "r²SCAN", "program": "dft", "energy_above_hull_meV_per_atom": 36, "magnetic_order": "none"}, "notes_on_the_results": {"notes": ["The same calculation in plain r²SCAN gives 164.19 eV. Part of that difference is the core's own, and alike in all of the element's crystals.", "The remaining notes are on the crystal's structure and ground state.", "The crystal lies 36 meV per atom above another structure of this formula, a measured one (COD 1011334) in space group P4_2/mmc.", "In r²SCAN, a gap as narrow as this crystal's is often half the real one, or less."]}, "run_times": {"this_property": ["HSE06 single point (16 atoms, 32 k-points): 39 s on 16 vCPUs (AMD EPYC).", "r²SCAN DFPT permittivity and Born charges with their ground state (16 atoms, 128 k-points, 360-point k-mesh for the field's response in a reduced basis): 10 min on 16 vCPUs (AMD EPYC).", "pydefect, image-charge correction: 2 s on 4 vCPUs (AMD EPYC).", "HSE06 ΔSCF core-level binding energy from a ground state and a spin-polarised core-hole run (32 atoms, 16 k-points): 25 min on 16 vCPUs (Intel Xeon).", "r²SCAN single point (16 atoms, 32 k-points): 4 s on 4 vCPUs (AMD EPYC).", "r²SCAN ΔSCF core-level binding energy from a ground state and a spin-polarised core-hole run (32 atoms, 16 k-points): 88 s on 16 vCPUs (Intel Xeon).", "Together these used 9.9 vCPU-hours."]}}